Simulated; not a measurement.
{"formula": "HgVO3", "space_group": "P-1", "property": "band gap", "method": {"name": "HSE06, without phonons or spin–orbit coupling, but for the values that name the coupling", "program": "dft", "known_error": "In our tests on 25 oxides of early transition metals to which it gave 2 to 4 eV, HSE06 missed the measured gap, mostly an edge of absorption, by 0.4 eV on average, and was usually too wide."}, "notes": ["HSE06's band edges were sought on its k-mesh, at points where the ground state's bands lie at or near their edges, and where its own levels pointed to a narrower gap. So a place that symmetry doesn't fix is usually taken from those bands, and is only rough.", "The change that spin–orbit coupling makes to the gap is from HSE06 made self-consistent with it.", "Coordinates of k are in the reciprocal axes of the conventional cell."], "caution": "The crystal's structure or ground state is in some doubt; see the notes after the results.", "structure": {"cell": {"a": 3.565, "b": 4.663, "c": 8.658, "alpha": 92.25, "beta": 102.72, "gamma": 89.64}, "sites": [["Hg", "2i", 0.1402, 0.1843, 0.423], ["V", "2i", 0.327, 0.6233, 0.1355], ["O", "2i", 0.2003, 0.4814, 0.909], ["O", "2i", 0.3351, 0.9671, 0.1506], ["O", "2i", 0.4146, 0.5169, 0.3284]], "relaxed_in": "r²SCAN+rVV10", "starting_structure": "a calculated one from the Materials Project"}, "values": {"band_gap_eV": 2.74, "gap_type": "indirect", "valence_top_at": "zone-boundary point k = (0.5, 0, 0)", "conduction_bottom_at": "zone-boundary point k = (0.5, 0.5, −0.5)", "least_direct_gap_eV": 3.04, "least_direct_gap_at": "near k = (−0.49, 0.33, 0.45)", "band_gap_with_spin_orbit_eV": 2.76, "least_direct_gap_with_spin_orbit_eV": 3.03}, "ground_state": {"method": "r²SCAN+rVV10", "program": "dft", "energy_above_hull_meV_per_atom": 0, "band_gap_eV": 2.06, "band_gap_with_spin_orbit_eV": 2.07, "magnetic_order": "none"}, "notes_on_the_results": {"notes": ["The remaining notes are on the crystal's structure and ground state.", "Learned potentials relaxed some other structures of this formula and put them higher, and DFT didn't calculate them, so one may still be lower."]}, "run_times": {"this_property": ["HSE06 single point with band energies, 2 runs (10 atoms): 16 s (30 k-points, bands at 4 k-points) and 25 s (80 k-points, bands at 5 k-points) on 16 vCPUs (AMD EPYC).", "HSE06+SOC single point with band energies (10 atoms, 30 k-points, bands at 4 k-points): 66 s on 16 vCPUs (AMD EPYC).", "Together these used 29 vCPU-minutes."]}}